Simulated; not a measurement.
{"material": "amorphous SiO₂/largely crystalline HfO₂ with an oxide layer of 50% B and 50% Sc", "family": "dipole layers between amorphous silica and largely crystalline hafnia", "design": {"dopant": "B", "codopant": "Sc", "share": 50}, "added_cations_1e14_per_cm2": {"B": 3.63, "Sc": 3.63}, "method": "Learned potentials made this structure. NEP89 quenched the two films, and PET-MAD relaxed them, and then, with every mass set to 25 u, melted the middle of the stack at 5000 K, held it at 3200 K for 4.5 ps, cooled it to 1400 K in 9 ps and then to 100 K, and relaxed it. r²SCAN at 500 eV (PAW, Γ point, dipole correction) then relaxed it for up to 12 steps, towards 0.12 eV/Å. Atoms tagged 0 stayed where the potentials put them, and those tagged 2 moved as one body. The undoped stacks' and crystalline oxides' values were calculated beforehand in the DFT code, with the same PAW files. A threshold shift is the vacuum step of a blank, which is the same stack with a layer of HfO₂, less this stack's.", "check_against_measurements": "This method missed its check: for six elements, differences between mean shifts were 0.32 V off, where 0.25 was allowed and predicting no change gives 0.44. That supports a large change's direction, and not its size. The other quantities are unchecked. No measured shift was compared for B. Measured with Sc alone, in other stacks: −0.05 V for a whole film of its oxide, with fixed charge taken out (Adachi et al., ECS Transactions 11(4), 157, 2007).", "limits": "There is no silicon channel, gate metal or fixed charge, and the layer was put at the interface by hand. The potentials have no explicit long-range electrostatics. PET-MAD's energies favour large dipoles more than r²SCAN's do, so it probably exaggerates differences between layers. The slab's free faces can set its gap. The melt's height is fixed by an assumed volume for each oxide, which the added thickness mostly repeats.", "note": "This is one small glass. Its step scatters from glass to glass by 0.6 to 1.2 V, depending on the layer, so only the mean of many is a prediction. A state's shares are as the DFT code divides it among the atoms, and another division would give other shares.", "zero_of_the_shifts": "The blank only adds HfO₂ to HfO₂, which should shift nothing, yet its vacuum step lies 0.26 ± 0.05 V from that of the stack with no layer, for an unknown cause. So the zero of these shifts is unsure by about that much, and those from the blank were mostly more negative than the measured ones. This layer's mean shift is negative from the blank and positive from the stack with no layer, so the calculation doesn't show which way it moves a threshold.", "threshold_shift_of_all_cells_V": {"mean": -0.208, "standard_error": 0.075, "cells": 126, "mean_from_the_stack_with_no_layer": 0.061}, "r2SCAN": {"vacuum_step_hafnia_less_silica_eV": -2.466, "slab_gap_eV": 3.736, "highest_filled_state_shares": {"O": 0.94, "Si": 0.0, "Hf": 0.03, "B": 0.02, "Sc": 0.01}, "lowest_empty_state_shares": {"O": 0.36, "Si": 0.0, "Hf": 0.42, "B": 0.0, "Sc": 0.22}, "threshold_shift_V": 1.189, "largest_force_left_eV_per_angstrom": 1.384, "dopants": {"B": {"effective_coordination_number": 3.22, "oxygen_bond_angstrom": 1.395, "share_of_its_oxygens_on_Si": 0.31, "share_of_its_oxygens_on_Hf": 0.62}, "Sc": {"effective_coordination_number": 4.89, "oxygen_bond_angstrom": 2.085, "share_of_its_oxygens_on_Si": 0.3, "share_of_its_oxygens_on_Hf": 0.75}}, "Si_O_Si_bridges": 42, "oxygens_on_one_Si": 12, "O_O_bonds": 0}, "structure_from_the_learned_potentials": {"cell_angstrom": [10.5, 10.5, 29.0], "elements": "O O O O O O Si O Si Si Si O O O O O Si Si Si O O O O O O Si Si Si O O O Si O O O O Si O O O O Si O O O O Si Si O O Si Si O O Si O O O O O Si Si Si Si O O O Si O O O Si O O Hf O O Hf Hf Hf O O O Hf O O O O Hf O O O Hf O O Hf O O O O Hf O Hf O O Hf O O O O O O Hf Hf Hf O Hf Hf O O O Hf Hf O Hf O O O Hf O Hf O O O O O O O O Hf Hf O O Hf O O B B O Sc O O B O O O B O Sc O O Sc Sc O", "tags": "01000110010010111010110110011101111010000110111101110000110000011010101022221112112112212212212122211122122221112211111112221112121121212122221111111111111111111111", "positions_angstrom": [[2.609, 7.785, 8.405], [5.938, 6.723, 11.409], [5.663, 5.964, 8.622], [4.306, 8.141, 6.456], [8.296, 1.01, 6.293], [7.928, 8.29, 11.945], [8.909, 1.17, 12.179], [8.242, 5.737, 7.616], [5.286, 4.387, 8.555], [9.392, 4.215, 11.768], [10.488, 8.053, 6.57], [6.395, 3.799, 7.546], [3.936, 3.119, 12.169], [2.153, 3.563, 5.836], [5.216, 3.784, 10.027], [1.088, 9.639, 9.757], [1.911, 7.072, 12.187], [8.825, 5.439, 6.13], [1.265, 8.08, 9.297], [3.838, 4.085, 7.893], [4.36, 1.384, 10.011], [3.399, 7.708, 11.989], [0.274, 1.742, 6.126], [8.655, 2.745, 11.827], [5.576, 8.919, 12.747], [6.728, 1.001, 6.623], [0.624, 3.317, 6.37], [5.423, 8.41, 16.399], [7.936, 7.018, 9.746], [9.494, 0.357, 10.906], [6.477, 1.127, 8.251], [5.509, 0.39, 9.374], [4.832, 6.287, 13.637], [6.386, 10.179, 10.544], [8.263, 6.414, 17.738], [6.797, 8.0, 7.64], [1.0, 3.361, 9.53], [1.538, 8.068, 6.052], [9.853, 0.628, 8.321], [2.889, 5.972, 6.381], [6.051, 10.086, 6.199], [4.928, 7.425, 12.505], [0.915, 1.785, 9.885], [4.785, 4.361, 5.476], [0.457, 7.475, 16.122], [2.548, 3.575, 10.006], [3.949, 2.896, 10.585], [0.095, 0.421, 9.726], [9.567, 6.902, 5.832], [10.429, 4.173, 10.484], [6.866, 9.563, 11.976], [7.555, 6.836, 11.285], [9.976, 4.324, 5.801], [4.895, 9.647, 8.521], [7.15, 6.618, 8.434], [6.222, 2.207, 5.639], [0.842, 7.642, 13.288], [1.272, 7.166, 10.659], [7.487, 4.775, 5.367], [0.604, 3.731, 7.925], [3.409, 4.463, 6.359], [5.507, 8.925, 7.202], [6.265, 3.812, 5.925], [7.596, 6.342, 16.205], [5.149, 9.64, 15.401], [0.049, 7.833, 8.222], [10.12, 4.494, 13.183], [2.859, 7.511, 6.821], [8.328, 5.472, 11.715], [9.984, 9.557, 6.221], [7.593, 0.343, 12.679], [9.77, 0.587, 6.714], [8.902, 3.677, 21.619], [1.91, 8.928, 21.626], [7.153, 10.341, 22.104], [3.653, 1.282, 23.633], [0.05, 4.874, 19.96], [3.928, 2.511, 16.788], [1.928, 4.086, 19.499], [5.404, 2.429, 23.207], [0.824, 4.938, 15.952], [1.832, 9.412, 17.949], [3.658, 8.973, 23.584], [1.91, 0.802, 19.079], [2.471, 3.865, 17.535], [1.906, 6.206, 21.816], [7.156, 6.532, 23.628], [1.886, 6.169, 18.539], [7.154, 5.091, 22.103], [1.905, 3.678, 21.622], [6.609, 5.034, 16.189], [5.408, 3.675, 21.62], [3.654, 10.341, 22.107], [7.586, 5.066, 19.748], [8.904, 8.926, 21.622], [0.249, 5.964, 14.336], [0.156, 6.532, 23.63], [5.403, 0.954, 21.818], [7.155, 1.283, 23.629], [0.481, 2.47, 19.031], [0.03, 6.13, 17.572], [0.302, 10.176, 20.002], [8.904, 2.429, 23.204], [3.656, 3.724, 23.578], [3.836, 7.532, 19.546], [1.907, 7.677, 23.208], [1.905, 0.956, 21.818], [0.154, 1.284, 23.631], [3.656, 6.53, 23.629], [4.538, 4.019, 15.323], [6.727, 3.601, 14.375], [4.997, 3.982, 17.946], [0.155, 10.343, 22.107], [3.655, 5.091, 22.102], [9.06, 9.06, 19.482], [5.976, 6.5, 18.644], [5.134, 2.984, 19.574], [1.296, 9.302, 16.022], [7.254, 2.331, 19.41], [5.031, 1.438, 18.138], [3.766, 4.805, 20.024], [5.406, 7.678, 23.204], [1.905, 2.429, 23.206], [0.154, 8.974, 23.582], [5.709, 8.348, 19.594], [3.283, 10.089, 19.986], [2.094, 5.593, 12.958], [8.905, 0.953, 21.816], [1.986, 8.225, 19.57], [5.403, 8.926, 21.619], [7.0, 0.69, 18.057], [7.072, 10.051, 19.996], [5.406, 6.203, 21.814], [2.108, 1.407, 17.128], [7.152, 8.974, 23.579], [9.989, 1.073, 13.373], [7.155, 3.725, 23.58], [7.464, 1.924, 16.63], [0.152, 3.725, 23.577], [0.154, 5.093, 22.104], [8.905, 7.678, 23.207], [8.906, 6.205, 21.816], [8.705, 10.129, 17.922], [8.947, 3.545, 19.453], [10.442, 0.039, 15.446], [5.872, 9.251, 17.791], [7.36, 6.313, 18.992], [5.919, 4.239, 15.218], [8.858, 5.973, 15.27], [3.824, 4.601, 13.431], [3.165, 2.328, 19.671], [4.106, 1.25, 15.27], [4.026, 10.402, 15.177], [6.792, 7.68, 15.868], [10.448, 7.667, 19.022], [4.24, 7.375, 16.706], [10.133, 1.135, 14.718], [10.008, 2.358, 15.358], [8.23, 3.369, 15.678], [2.843, 9.735, 14.963], [7.625, 7.53, 19.761], [4.069, 5.915, 18.093], [0.7, 2.999, 16.88], [9.47, 4.092, 17.555]]}, "structure_after_r2SCAN": {"cell_angstrom": [10.5, 10.5, 29.0], "elements": "O O O O O O Si O Si Si Si O O O O O Si Si Si O O O O O O Si Si Si O O O Si O O O O Si O O O O Si O O O O Si Si O O Si Si O O Si O O O O O Si Si Si Si O O O Si O O O Si O O Hf O O Hf Hf Hf O O O Hf O O O O Hf O O O Hf O O Hf O O O O Hf O Hf O O Hf O O O O O O Hf Hf Hf O Hf Hf O O O Hf Hf O Hf O O O Hf O Hf O O O O O O O O Hf Hf O O Hf O O B B O Sc O O B O O O B O Sc O O Sc Sc O", "tags": "01000110010010111010110110011101111010000110111101110000110000011010101022221112112112212212212122211122122221112211111112221112121121212122221111111111111111111111", "positions_angstrom": [[2.609, 7.785, 8.405], [6.17, 6.547, 11.526], [5.663, 5.964, 8.622], [4.306, 8.141, 6.456], [8.296, 1.01, 6.293], [8.06, 8.309, 11.905], [8.918, 1.158, 12.1], [8.242, 5.737, 7.616], [5.286, 4.387, 8.555], [9.556, 4.174, 11.77], [10.488, 8.053, 6.57], [6.395, 3.799, 7.546], [3.983, 3.102, 12.181], [2.153, 3.563, 5.836], [5.235, 3.776, 10.024], [1.152, 9.711, 9.68], [2.181, 7.165, 12.003], [8.825, 5.439, 6.13], [1.27, 8.149, 9.256], [3.838, 4.085, 7.893], [4.419, 1.353, 10.057], [3.659, 7.634, 11.565], [0.274, 1.742, 6.126], [8.745, 2.738, 11.719], [5.674, 8.863, 12.633], [6.728, 1.001, 6.623], [0.624, 3.317, 6.37], [6.155, 8.504, 16.058], [7.973, 6.981, 9.738], [9.495, 0.294, 10.86], [6.477, 1.127, 8.251], [5.542, 0.37, 9.368], [4.688, 6.359, 13.565], [6.483, 10.123, 10.46], [8.9, 6.372, 17.404], [6.797, 8.0, 7.64], [1.052, 3.363, 9.511], [1.538, 8.068, 6.052], [9.853, 0.628, 8.321], [2.889, 5.972, 6.381], [6.051, 10.086, 6.199], [5.058, 7.373, 12.379], [0.887, 1.811, 9.92], [4.785, 4.361, 5.476], [0.937, 7.294, 15.85], [2.599, 3.522, 10.0], [3.993, 2.869, 10.592], [0.107, 0.44, 9.704], [9.567, 6.902, 5.832], [10.547, 4.225, 10.472], [6.96, 9.549, 11.901], [7.751, 6.815, 11.303], [9.976, 4.324, 5.801], [4.895, 9.647, 8.521], [7.15, 6.618, 8.434], [6.222, 2.207, 5.639], [1.535, 7.822, 13.391], [1.246, 7.324, 10.672], [7.487, 4.775, 5.367], [0.604, 3.731, 7.925], [3.409, 4.463, 6.359], [5.507, 8.925, 7.202], [6.265, 3.812, 5.925], [8.145, 6.357, 15.916], [5.895, 9.776, 15.122], [0.049, 7.833, 8.222], [10.307, 4.243, 13.216], [2.859, 7.511, 6.821], [8.646, 5.554, 11.788], [9.984, 9.557, 6.221], [7.592, 0.368, 12.608], [9.77, 0.587, 6.714], [9.663, 3.662, 21.219], [2.67, 8.913, 21.226], [7.913, 10.327, 21.704], [4.413, 1.267, 23.233], [0.808, 4.872, 19.535], [4.641, 2.478, 16.43], [2.71, 4.049, 19.116], [6.165, 2.414, 22.807], [1.554, 4.796, 15.435], [2.494, 9.303, 17.417], [4.418, 8.958, 23.184], [2.623, 0.744, 18.631], [3.187, 3.898, 17.167], [2.666, 6.191, 21.416], [7.916, 6.518, 23.228], [2.638, 6.197, 18.136], [7.914, 5.077, 21.703], [2.665, 3.663, 21.222], [6.938, 5.279, 15.832], [6.168, 3.66, 21.22], [4.414, 10.326, 21.708], [8.328, 5.043, 19.403], [9.664, 8.911, 21.222], [0.694, 5.913, 14.136], [0.916, 6.517, 23.23], [6.163, 0.94, 21.418], [7.915, 1.268, 23.229], [1.196, 2.429, 18.668], [0.72, 6.086, 17.41], [1.047, 10.14, 19.59], [9.664, 2.414, 22.804], [4.416, 3.709, 23.178], [4.566, 7.519, 19.173], [2.667, 7.662, 22.808], [2.665, 0.941, 21.418], [0.914, 1.269, 23.231], [4.417, 6.516, 23.229], [5.096, 4.011, 14.996], [7.338, 3.678, 14.148], [5.73, 3.945, 17.582], [0.915, 10.328, 21.707], [4.415, 5.077, 21.702], [9.76, 9.078, 19.09], [6.678, 6.475, 18.341], [5.887, 2.949, 19.187], [2.002, 9.017, 15.377], [8.011, 2.311, 19.034], [5.798, 1.412, 17.738], [4.517, 4.785, 19.634], [6.166, 7.663, 22.804], [2.665, 2.414, 22.806], [0.914, 8.959, 23.182], [6.42, 8.354, 19.214], [4.005, 10.065, 19.535], [2.158, 5.612, 12.584], [9.665, 0.938, 21.416], [2.719, 8.228, 19.093], [6.163, 8.911, 21.219], [7.78, 0.755, 17.602], [7.846, 10.061, 19.611], [6.166, 6.189, 21.414], [2.843, 1.434, 16.753], [7.912, 8.96, 23.179], [9.974, 1.014, 13.285], [7.915, 3.711, 23.18], [8.276, 2.065, 16.277], [0.912, 3.71, 23.177], [0.915, 5.078, 21.704], [9.666, 7.663, 22.807], [9.666, 6.19, 21.416], [9.454, 10.135, 17.508], [9.691, 3.491, 19.065], [11.238, -0.149, 14.954], [6.639, 9.285, 17.452], [8.067, 6.296, 18.665], [6.467, 4.319, 14.923], [9.324, 5.8, 14.98], [3.857, 4.588, 13.41], [3.903, 2.292, 19.233], [4.773, 1.3, 14.851], [4.732, 10.449, 14.802], [7.532, 7.785, 15.522], [11.13, 7.611, 18.744], [4.975, 7.474, 16.384], [10.67, 0.99, 14.469], [10.763, 2.171, 15.158], [9.059, 3.467, 15.112], [3.6, 9.718, 14.558], [8.34, 7.528, 19.407], [4.83, 5.916, 17.678], [1.438, 2.956, 16.538], [10.251, 4.131, 17.209]]}, "run_times": ["melt and quench of 2 cells with the learned potential PET-MAD, 64 runs (164 atoms): 2,344 to 6,112 s each on 4 vCPUs (AMD EPYC, Intel Xeon).", "r²SCAN relaxation, 128 runs (164 atoms): 100 to 1,274 s each on 16 vCPUs (AMD EPYC, Intel Xeon).", "HSE06 single point, 4 runs (164 atoms): 484 to 896 s each on 16 vCPUs (AMD EPYC, Intel Xeon)."]}